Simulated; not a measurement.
{"formula": "Ag2Ga5", "space_group": "R-3m", "property": "Bader charges", "method": {"name": "r²SCAN, with Bader's analysis of the density", "program": "our DFT code", "known_error": "In our tests on over 100 crystals, our DFT code's and VASP's mean charges of an element differed by 0.01 e in the median, and by about 0.3 e at most, in perchlorates, where our DFT code's match a calculation with all the electrons."}, "notes": ["Sites are numbered by element in the order of the structure's list, and are given only where an element's atoms differ by 0.05 e or more.", "A Bader charge is not an oxidation state: in a salt it's usually smaller, and in an alloy it also counts how the atoms share the space.", "Our own script averages the atoms' charges, and gives any maximum of the density on a bond between two like atoms of a non-metal or metalloid to those atoms.", "Electrons between the atoms, as in an electride, count as an atom's unless the density has a maximum there."], "values": {"mean_charges_e": {"Ag": -0.13, "Ga": 0.05}, "charges_of_unlike_sites_e": {"Ga1": 0.08, "Ga2": 0.02, "Ga3": 0.07}, "mean_basin_volumes_Å3": {"Ag": 18.6, "Ga": 17.6}}, "structure": {"cell": {"a": 4.737, "c": 19.309}, "sites": [["Ag", "6c", 0, 0, 0.1406], ["Ga", "3a", 0, 0, 0], ["Ga", "6c", 0, 0, 0.283], ["Ga", "6c", 0, 0, 0.4269]], "relaxed_in": "r²SCAN", "starting_structure": "a calculated one from the Alexandria database"}, "ground_state": {"method": "r²SCAN", "program": "our DFT code", "energy_above_hull_meV_per_atom": 168, "magnetic_order": "none"}, "notes_on_the_results": {"notes": ["The remaining notes are on the crystal's structure and ground state.", "Another structure of this formula, one from Alexandria in space group C2/m, lies 43 meV per atom below the crystal."]}, "run_times": {"this_property": ["Our DFT code, r²SCAN single point with Bader charges (7 atoms, 864 k-points): 30 s on 4 vCPUs (Intel Xeon)."]}}